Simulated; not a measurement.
{"material": "amorphous SiO₂/largely crystalline HfO₂ with an oxide layer of 75% Lu and 25% Ba", "family": "dipole layers between amorphous silica and largely crystalline hafnia", "design": {"dopant": "Lu", "codopant": "Ba", "share": 25}, "added_cations_1e14_per_cm2": {"Ba": 1.81, "Lu": 5.44}, "method": "Learned potentials made this structure. NEP89 quenched the two films, and PET-MAD relaxed them, and then, with every mass set to 25 u, melted the middle of the stack at 5000 K, held it at 3200 K for 4.5 ps, cooled it to 1400 K in 9 ps and then to 100 K, and relaxed it. r²SCAN at 500 eV (PAW, Γ point, dipole correction) then relaxed it for up to 12 steps, towards 0.12 eV/Å. Atoms tagged 0 stayed where the potentials put them, and those tagged 2 moved as one body. The undoped stacks' and crystalline oxides' values were calculated beforehand in the DFT code, with the same PAW files. A threshold shift is the vacuum step of a blank, which is the same stack with a layer of HfO₂, less this stack's.", "check_against_measurements": "This method missed its check: for six elements, differences between mean shifts were 0.32 V off, where 0.25 was allowed and predicting no change gives 0.44. That supports a large change's direction, and not its size. The other quantities are unchecked. No measured shift was compared for Ba. No measured shift was compared for Lu.", "limits": "There is no silicon channel, gate metal or fixed charge, and the layer was put at the interface by hand. The potentials have no explicit long-range electrostatics. PET-MAD's energies favour large dipoles more than r²SCAN's do, so it probably exaggerates differences between layers. The slab's free faces can set its gap. The melt's height is fixed by an assumed volume for each oxide, which the added thickness mostly repeats.", "note": "This is one small glass. Its step scatters from glass to glass by 0.6 to 1.2 V, depending on the layer, so only the mean of many is a prediction. A state's shares are as the DFT code divides it among the atoms, and another division would give other shares.", "zero_of_the_shifts": "The blank only adds HfO₂ to HfO₂, which should shift nothing, yet its vacuum step lies 0.26 ± 0.05 V from that of the stack with no layer, for an unknown cause. So the zero of these shifts is unsure by about that much, and those from the blank were mostly more negative than the measured ones.", "threshold_shift_of_all_cells_V": {"mean": -0.548, "standard_error": 0.073, "cells": 128, "mean_from_the_stack_with_no_layer": -0.284}, "r2SCAN": {"vacuum_step_hafnia_less_silica_eV": -0.777, "slab_gap_eV": 3.915, "highest_filled_state_shares": {"Si": 0.03, "O": 0.95, "Hf": 0.0, "Ba": 0.01, "Lu": 0.01}, "lowest_empty_state_shares": {"Si": 0.07, "O": 0.56, "Hf": 0.02, "Ba": 0.01, "Lu": 0.34}, "threshold_shift_V": -1.305, "largest_force_left_eV_per_angstrom": 1.2, "dopants": {"Ba": {"effective_coordination_number": 5.2, "oxygen_bond_angstrom": 2.706, "share_of_its_oxygens_on_Si": 0.4, "share_of_its_oxygens_on_Hf": 0.8}, "Lu": {"effective_coordination_number": 4.65, "oxygen_bond_angstrom": 2.169, "share_of_its_oxygens_on_Si": 0.6, "share_of_its_oxygens_on_Hf": 0.48}}, "Si_O_Si_bridges": 37, "oxygens_on_one_Si": 22, "O_O_bonds": 0}, "structure_from_the_learned_potentials": {"cell_angstrom": [10.5, 10.5, 29.0], "elements": "Si Si Si O O Si O Si O O O O O Si O Si O Si O O O Si O O Si O O O O O Si Si Si O Si Si O Si O O O O Si O Si O O O O O Si Si O O O Si Si O O O Si O O Si O O O O O O O O Hf O O O Hf O O O O O O O O O O O Hf Hf O O O O Hf O Hf Hf Hf Hf Hf O O O O Hf O Hf O Hf Hf O O O O Hf O O Hf O Hf Hf Hf O O Hf Hf O Hf Hf O O O O Hf O O O O O O O O O O Ba O O O Lu Lu O Ba O Lu Lu O O O Lu Lu O O", "tags": "1000001001111010101000100000111111001100000110100011111111101111011010001222122122122221111112211121212112121222112111222112211122122121112212211111111111111111111", "positions_angstrom": [[5.308, 9.952, 11.998], [4.351, 6.326, 8.692], [2.448, 8.462, 7.843], [2.838, 4.144, 6.003], [7.627, 9.33, 5.145], [5.653, 1.527, 7.592], [5.146, 0.729, 8.875], [7.677, 0.293, 5.84], [6.146, 0.677, 6.273], [2.086, 3.49, 10.149], [5.68, 8.397, 12.274], [4.077, 6.152, 10.282], [3.177, 6.742, 15.512], [7.079, 5.138, 5.945], [6.364, 0.593, 11.631], [1.261, 4.443, 6.253], [0.745, 1.61, 8.951], [0.442, 7.311, 6.194], [4.323, 9.43, 10.701], [1.574, 8.473, 6.46], [0.241, 3.421, 5.452], [9.214, 2.897, 5.768], [8.597, 7.7, 12.272], [8.537, 1.519, 5.109], [8.112, 7.9, 5.775], [5.745, 7.101, 8.534], [7.882, 7.853, 7.396], [10.353, 6.924, 7.645], [5.565, 3.12, 11.377], [0.918, 2.386, 15.532], [0.105, 7.867, 9.03], [10.324, 0.424, 9.741], [4.519, 6.044, 14.906], [10.274, 7.001, 10.335], [7.291, 6.694, 8.385], [4.309, 4.074, 6.682], [4.397, 10.345, 13.271], [6.678, 2.201, 12.12], [3.362, 9.729, 8.191], [4.557, 2.524, 6.994], [8.149, 4.062, 5.384], [8.451, 0.153, 7.257], [8.473, 1.536, 8.126], [10.134, 9.434, 9.033], [3.872, 0.026, 9.533], [7.405, 5.312, 7.537], [1.689, 8.131, 9.235], [3.285, 7.091, 7.757], [7.002, 2.208, 8.196], [9.685, 7.836, 5.341], [3.379, 0.115, 14.554], [8.895, 6.691, 11.1], [7.827, 6.657, 9.876], [2.111, 5.755, 12.107], [8.815, 5.217, 11.794], [9.37, 3.736, 11.432], [10.309, 2.874, 16.582], [8.859, 1.088, 9.601], [0.224, 0.338, 11.28], [4.376, 4.826, 8.116], [1.476, 4.564, 12.97], [4.69, 6.152, 13.252], [2.673, 3.372, 13.007], [0.842, 3.294, 9.131], [0.984, 4.418, 7.873], [3.039, 1.021, 10.438], [10.027, 4.501, 16.692], [9.368, 2.627, 7.366], [6.668, 2.24, 13.694], [7.318, 6.586, 5.211], [1.026, 5.926, 5.615], [5.529, 4.662, 5.756], [1.455, 10.064, 19.827], [3.851, 6.393, 22.068], [6.338, 1.147, 23.828], [3.851, 9.893, 22.07], [6.106, 2.826, 19.648], [6.38, 6.394, 21.871], [1.133, 6.389, 21.892], [5.089, 6.34, 17.997], [6.337, 4.644, 23.825], [3.538, 1.139, 23.888], [7.326, 1.37, 18.816], [8.778, 8.141, 23.891], [1.092, 4.64, 23.848], [6.338, 8.15, 23.821], [9.107, 2.886, 22.076], [1.372, 4.91, 14.547], [6.328, 9.927, 19.669], [7.052, 8.418, 16.404], [5.432, 8.215, 20.238], [10.275, 4.456, 20.203], [8.478, 6.71, 19.488], [6.38, 9.9, 21.867], [2.389, 6.39, 23.471], [5.748, 9.289, 17.741], [1.623, 6.733, 19.76], [9.198, 5.059, 18.654], [10.225, 1.138, 22.371], [9.187, 0.766, 18.366], [7.63, 9.891, 23.456], [0.187, 8.174, 20.217], [1.134, 9.891, 21.89], [2.381, 4.646, 19.76], [0.238, 6.457, 18.297], [2.389, 2.889, 23.471], [4.932, 3.077, 18.076], [10.222, 4.638, 22.374], [0.303, 9.91, 18.197], [7.63, 6.391, 23.458], [2.389, 9.89, 23.472], [9.107, 9.889, 22.074], [2.666, 8.495, 19.366], [2.416, 1.285, 19.617], [6.382, 2.889, 21.868], [2.772, 3.263, 15.258], [7.529, 8.896, 14.572], [8.588, 9.698, 16.982], [7.63, 2.887, 23.457], [3.538, 8.14, 23.887], [4.969, 4.643, 22.352], [1.252, 6.076, 16.353], [3.88, 4.768, 18.328], [1.135, 2.884, 21.889], [3.853, 2.892, 22.072], [9.477, 8.194, 18.319], [1.285, 2.878, 19.824], [2.576, 6.464, 17.928], [4.968, 8.144, 22.35], [4.97, 1.143, 22.351], [5.224, 1.056, 20.26], [1.094, 8.142, 23.848], [8.776, 4.637, 23.889], [7.456, 4.224, 18.977], [10.223, 8.141, 22.373], [5.082, 4.623, 20.202], [8.283, 9.513, 19.433], [10.329, 1.108, 20.233], [1.094, 1.142, 23.848], [8.78, 1.137, 23.89], [9.027, 1.858, 16.5], [9.108, 6.39, 22.079], [3.536, 4.642, 23.886], [8.237, 7.056, 17.085], [0.383, 7.732, 16.022], [10.113, 9.82, 14.746], [0.225, 3.596, 12.423], [9.968, 3.719, 9.93], [5.807, 6.969, 15.386], [3.829, 8.139, 17.343], [3.807, 4.127, 11.146], [8.224, 2.656, 11.668], [6.368, 2.159, 16.003], [3.796, 1.576, 15.194], [1.769, 1.501, 11.973], [6.397, 6.35, 19.686], [0.1, 2.528, 18.185], [4.499, 4.465, 15.293], [1.967, 0.291, 13.736], [3.647, 7.375, 11.894], [6.928, 7.317, 13.433], [3.47, 9.521, 15.711], [2.418, 4.077, 17.021]]}, "structure_after_r2SCAN": {"cell_angstrom": [10.5, 10.5, 29.0], "elements": "Si Si Si O O Si O Si O O O O O Si O Si O Si O O O Si O O Si O O O O O Si Si Si O Si Si O Si O O O O Si O Si O O O O O Si Si O O O Si Si O O O Si O O Si O O O O O O O O Hf O O O Hf O O O O O O O O O O O Hf Hf O O O O Hf O Hf Hf Hf Hf Hf O O O O Hf O Hf O Hf Hf O O O O Hf O O Hf O Hf Hf Hf O O Hf Hf O Hf Hf O O O O Hf O O O O O O O O O O Ba O O O Lu Lu O Ba O Lu Lu O O O Lu Lu O O", "tags": "1000001001111010101000100000111111001100000110100011111111101111011010001222122122122221111112211121212112121222112111222112211122122121112212211111111111111111111", "positions_angstrom": [[5.089, 9.979, 11.991], [4.351, 6.326, 8.692], [2.448, 8.462, 7.843], [2.838, 4.144, 6.003], [7.627, 9.33, 5.145], [5.653, 1.527, 7.592], [5.187, 0.697, 8.864], [7.677, 0.293, 5.84], [6.146, 0.677, 6.273], [2.134, 3.567, 10.103], [5.141, 8.463, 12.559], [4.039, 6.172, 10.289], [2.996, 6.928, 15.102], [7.079, 5.138, 5.945], [6.33, 0.466, 11.734], [1.261, 4.443, 6.253], [0.766, 1.64, 8.917], [0.442, 7.311, 6.194], [4.319, 9.417, 10.639], [1.574, 8.473, 6.46], [0.241, 3.421, 5.452], [9.214, 2.897, 5.768], [8.416, 7.692, 12.19], [8.537, 1.519, 5.109], [8.112, 7.9, 5.775], [5.745, 7.101, 8.534], [7.882, 7.853, 7.396], [10.353, 6.924, 7.645], [5.516, 2.996, 11.319], [0.697, 2.319, 15.346], [0.104, 7.887, 9.025], [10.387, 0.458, 9.726], [4.303, 5.996, 14.759], [10.239, 7.059, 10.354], [7.291, 6.694, 8.385], [4.309, 4.074, 6.682], [4.035, 10.722, 12.977], [6.62, 2.138, 12.133], [3.362, 9.729, 8.191], [4.557, 2.524, 6.994], [8.149, 4.062, 5.384], [8.451, 0.153, 7.257], [8.473, 1.536, 8.126], [10.181, 9.464, 9.006], [3.886, 0.031, 9.493], [7.405, 5.312, 7.537], [1.698, 8.111, 9.251], [3.285, 7.091, 7.757], [7.002, 2.208, 8.196], [9.685, 7.836, 5.341], [3.258, -0.027, 14.475], [8.869, 6.65, 11.092], [7.815, 6.555, 9.866], [1.945, 5.649, 12.121], [8.82, 5.189, 11.806], [9.334, 3.684, 11.428], [10.017, 2.879, 16.296], [8.899, 1.091, 9.598], [0.318, 0.313, 11.261], [4.376, 4.826, 8.116], [1.417, 4.37, 12.945], [4.534, 5.882, 13.095], [2.62, 3.222, 12.973], [0.867, 3.31, 9.145], [0.984, 4.418, 7.873], [3.014, 1.026, 10.347], [9.855, 4.522, 16.315], [9.368, 2.627, 7.366], [6.546, 2.229, 13.703], [7.318, 6.586, 5.211], [1.026, 5.926, 5.615], [5.529, 4.662, 5.756], [1.395, 10.055, 19.481], [3.885, 6.414, 21.723], [6.372, 1.168, 23.482], [3.885, 9.914, 21.725], [6.139, 2.833, 19.346], [6.415, 6.415, 21.526], [1.168, 6.41, 21.547], [5.054, 6.383, 17.716], [6.371, 4.666, 23.48], [3.573, 1.16, 23.543], [7.262, 1.322, 18.508], [8.812, 8.162, 23.546], [1.127, 4.661, 23.503], [6.372, 8.171, 23.476], [9.142, 2.907, 21.731], [1.37, 4.743, 14.528], [6.293, 9.951, 19.396], [6.915, 8.252, 16.218], [5.406, 8.214, 19.91], [10.44, 4.674, 19.799], [8.481, 6.714, 19.283], [6.414, 9.921, 21.522], [2.424, 6.412, 23.126], [5.713, 9.279, 17.501], [1.526, 6.604, 19.396], [9.157, 5.117, 18.28], [10.259, 1.159, 22.026], [9.144, 0.765, 18.103], [7.665, 9.912, 23.11], [0.15, 8.172, 19.9], [1.169, 9.912, 21.545], [2.513, 4.726, 19.594], [0.166, 6.593, 17.846], [2.424, 2.91, 23.126], [5.018, 3.048, 17.747], [10.256, 4.659, 22.028], [0.209, 9.888, 17.859], [7.665, 6.412, 23.113], [2.424, 9.912, 23.127], [9.141, 9.91, 21.729], [2.56, 8.413, 18.957], [2.338, 1.271, 19.208], [6.416, 2.91, 21.523], [2.521, 3.131, 15.462], [7.237, 8.849, 14.401], [8.423, 9.582, 16.73], [7.664, 2.909, 23.112], [3.572, 8.162, 23.542], [5.003, 4.664, 22.007], [1.058, 6.245, 15.945], [3.912, 4.714, 18.03], [1.169, 2.906, 21.544], [3.887, 2.913, 21.727], [9.335, 8.223, 18.135], [1.351, 2.98, 19.303], [2.507, 6.261, 17.496], [5.002, 8.165, 22.004], [5.004, 1.164, 22.006], [5.189, 1.081, 19.934], [1.128, 8.163, 23.503], [8.811, 4.659, 23.544], [7.519, 4.205, 18.767], [10.258, 8.162, 22.028], [5.108, 4.629, 19.835], [8.247, 9.56, 19.227], [10.32, 1.082, 19.883], [1.128, 1.163, 23.503], [8.814, 1.158, 23.545], [8.825, 1.774, 16.186], [9.142, 6.411, 21.734], [3.571, 4.663, 23.541], [8.148, 6.917, 16.908], [0.218, 7.745, 15.326], [9.69, 9.888, 14.289], [0.123, 3.484, 12.46], [9.971, 3.706, 9.94], [5.696, 6.773, 15.174], [3.8, 8.055, 17.176], [3.811, 4.114, 11.206], [8.164, 2.616, 11.67], [6.117, 1.37, 15.92], [3.491, 1.452, 15.164], [1.977, 1.227, 12.131], [6.406, 6.362, 19.381], [-0.265, 2.645, 17.948], [4.057, 4.579, 15.582], [1.782, -0.169, 13.847], [3.331, 7.279, 11.908], [6.656, 7.255, 13.239], [3.951, 9.416, 15.439], [2.206, 3.438, 17.412]]}, "run_times": ["melt and quench of 2 cells with the learned potential PET-MAD, 64 runs (163 atoms): 1,997 to 6,034 s each on 4 vCPUs (AMD EPYC, Intel Xeon).", "r²SCAN relaxation, 128 runs (163 atoms): 150 to 2,032 s each on 16 vCPUs (AMD EPYC, Intel Xeon).", "HSE06 single point, 4 runs (163 atoms): 460 to 1,134 s each on 16 vCPUs (AMD EPYC, Intel Xeon)."]}